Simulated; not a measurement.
{"material": "amorphous SiO₂/largely crystalline HfO₂ with an oxide layer of 50% C and 50% Dy", "family": "dipole layers between amorphous silica and largely crystalline hafnia", "design": {"dopant": "Dy", "codopant": "C", "share": 50}, "added_cations_1e14_per_cm2": {"C": 3.63, "Dy": 3.63}, "method": "Learned potentials made this structure. NEP89 quenched the two films, and PET-MAD relaxed them, and then, with every mass set to 25 u, melted the middle of the stack at 5000 K, held it at 3200 K for 4.5 ps, cooled it to 1400 K in 9 ps and then to 100 K, and relaxed it. r²SCAN in our DFT code at 500 eV (PAW, Γ point, dipole correction) then relaxed it for up to 12 steps, towards 0.12 eV/Å. Atoms tagged 0 stayed where the potentials put them, and those tagged 2 moved as one body. The undoped stacks' and crystalline oxides' values were calculated beforehand in our DFT code, with the same PAW files. A threshold shift is the vacuum step of a blank, which is the same stack with a layer of HfO₂, less this stack's. The learned potential is poor for open 4f shells, so it melted Y in place of Dy, and only the DFT relaxation tells the two apart. There Dy is trivalent, with its 4f electrons held in the core, so their levels are left out of the gap. In trials with C alone, no chain of bonds joined the silica to the hafnia in 12 of 16 cells. The shift of such a cell is that of two separate faces with the oxide between them, and not of a bonded gate stack. About half of the carbon was free CO₂.", "check_against_measurements": "This method missed its check: for six elements, differences between mean shifts were 0.32 V off, where 0.25 was allowed and predicting no change gives 0.44. That supports a large change's direction, and not its size. The other quantities are unchecked. No measured shift was compared for C. Measured with Dy alone, in other stacks: about −0.25 V from a 1 nm cap, of which an unknown share reached the interface (Van Elshocht et al., Journal of Vacuum Science and Technology B 27, 209, 2009).", "limits": "There is no silicon channel, gate metal or fixed charge, and the layer was put at the interface by hand. The potentials have no explicit long-range electrostatics. PET-MAD's energies favour large dipoles more than r²SCAN's do, so it probably exaggerates differences between layers. The slab's free faces can set its gap. The melt's height is fixed by an assumed volume for each oxide, which the added thickness mostly repeats.", "note": "This is one small glass. Its step scatters from glass to glass by 0.6 to 1.2 V, depending on the layer, so only the mean of many is a prediction. A state's shares are as our DFT code divides it among the atoms, and another division would give other shares.", "caution": "Some of these results are doubtful; see the notes after them.", "zero_of_the_shifts": "The blank only adds HfO₂ to HfO₂, which should shift nothing, yet its vacuum step lies 0.26 ± 0.05 V from that of the stack with no layer, for an unknown cause. So the zero of these shifts is unsure by about that much, and those from the blank were mostly more negative than the measured ones.", "threshold_shift_of_all_cells_V": {"mean": -0.302, "standard_error": 0.087, "cells": 124, "mean_from_the_stack_with_no_layer": -0.033}, "r2SCAN": {"vacuum_step_hafnia_less_silica_eV": -0.186, "slab_gap_eV": 4.068, "highest_filled_state_shares": {"Si": 0.0, "O": 0.96, "Hf": 0.04, "C": 0.0, "Dy": 0.0}, "lowest_empty_state_shares": {"Si": 0.24, "O": 0.67, "Hf": 0.01, "C": 0.02, "Dy": 0.06}, "threshold_shift_V": -1.207, "largest_force_left_eV_per_angstrom": 0.93, "dopants": {"C": {"effective_coordination_number": 2.48, "oxygen_bond_angstrom": 1.226, "share_of_its_oxygens_on_Si": 0.0, "share_of_its_oxygens_on_Hf": 0.3}, "Dy": {"effective_coordination_number": 5.38, "oxygen_bond_angstrom": 2.273, "share_of_its_oxygens_on_Si": 0.33, "share_of_its_oxygens_on_Hf": 0.39}}, "Si_O_Si_bridges": 46, "oxygens_on_one_Si": 4, "O_O_bonds": 0}, "structure_from_the_learned_potentials": {"cell_angstrom": [10.5, 10.5, 30.0], "elements": "Si O O O O O O O O O Si Si O Si O O O O O Si O O Si Si Si O O Si O O O O O Si Si Si Si O O O Si O Si O O Si O Si O O O O O O O Si Si O O Si O Si Si O O Si O O O O O Si Hf Hf O Hf Hf O O O Hf O Hf O O O O O O O O O O O Hf Hf O O O O O O O O O O O Hf O O O Hf O Hf Hf O Hf O O Hf O Hf Hf O O Hf O O Hf O O Hf Hf O Hf O O O Hf O Hf O O Hf O C O O Dy C O O O O O O Dy O O O C Dy O C O Dy", "tags": "0100100000001111101000011001101000111101010101101010101100100110000111101112121222122222222111221122211212211212121112121222111221112121111212211111111111111111111111", "positions_angstrom": [[1.001, 0.464, 6.339], [0.316, 8.802, 9.959], [0.733, 9.462, 5.713], [10.414, 1.648, 5.998], [5.286, 8.527, 14.999], [9.079, 9.995, 8.677], [3.467, 5.588, 7.552], [7.79, 6.24, 5.351], [2.524, 7.428, 5.726], [0.857, 7.606, 7.664], [3.625, 1.691, 6.803], [9.263, 5.832, 5.934], [9.17, 1.73, 12.465], [4.4, 8.812, 13.703], [6.692, 2.899, 12.335], [9.042, 4.338, 11.854], [9.079, 7.066, 11.435], [1.061, 4.887, 7.901], [9.809, 9.588, 12.238], [0.24, 6.236, 8.294], [2.949, 3.075, 7.29], [9.174, 3.035, 8.031], [0.988, 7.881, 6.062], [9.143, 5.565, 10.719], [3.692, 4.63, 11.015], [4.939, 6.402, 5.403], [7.831, 2.153, 5.973], [10.346, 0.65, 12.029], [0.016, 5.93, 9.881], [4.55, 7.909, 7.484], [5.064, 1.755, 10.368], [6.599, 3.22, 8.031], [0.977, 0.293, 7.945], [2.572, 4.368, 8.164], [8.267, 2.871, 11.784], [0.081, 10.249, 9.215], [2.212, 6.7, 12.73], [7.204, 9.152, 10.549], [10.41, 6.859, 5.342], [5.293, 8.508, 12.342], [3.802, 6.824, 6.518], [7.972, 2.39, 10.257], [9.294, 2.764, 6.407], [8.074, 4.91, 9.647], [5.089, 1.95, 6.135], [5.65, 8.63, 10.792], [2.794, 4.166, 9.757], [7.906, 3.385, 9.008], [1.139, 0.847, 12.948], [3.947, 0.714, 8.036], [3.884, 3.294, 12.13], [9.305, 6.053, 7.558], [0.147, 0.843, 10.424], [6.349, 5.993, 7.513], [3.617, 10.271, 13.725], [5.382, 2.975, 11.359], [7.565, 9.588, 9.007], [6.233, 4.165, 5.576], [1.139, 7.756, 12.11], [6.339, 5.727, 5.907], [6.504, 0.295, 8.781], [4.987, 0.524, 9.284], [10.276, 8.24, 11.406], [2.498, 0.951, 5.892], [7.126, 8.416, 7.988], [6.422, 2.822, 6.444], [9.533, 4.225, 5.682], [4.355, 2.599, 15.569], [5.585, 7.295, 9.831], [5.279, 4.434, 10.61], [4.592, 9.705, 10.136], [5.906, 7.376, 8.218], [1.89, 2.951, 20.506], [8.876, 2.701, 20.4], [6.82, 1.671, 20.36], [8.827, 7.029, 24.23], [5.253, 8.12, 20.441], [1.824, 8.283, 22.645], [3.634, 9.356, 21.056], [1.827, 0.309, 22.84], [3.576, 9.696, 23.129], [5.326, 8.284, 22.647], [7.048, 5.478, 19.497], [0.079, 5.879, 24.653], [3.576, 3.072, 24.6], [8.826, 5.557, 22.844], [0.076, 8.319, 24.602], [5.325, 3.033, 22.644], [7.072, 3.071, 24.6], [7.076, 8.322, 24.605], [3.578, 0.632, 24.654], [1.604, 9.203, 18.917], [3.522, 1.874, 20.104], [0.312, 6.915, 20.408], [3.576, 4.444, 23.129], [0.076, 9.694, 23.132], [3.609, 4.278, 21.023], [5.508, 6.717, 18.71], [0.077, 3.071, 24.598], [7.075, 0.632, 24.658], [1.827, 3.034, 22.644], [7.096, 9.464, 20.984], [7.138, 4.164, 21.044], [3.577, 5.882, 24.656], [3.474, 6.934, 20.271], [8.825, 8.284, 22.647], [5.328, 0.308, 22.84], [1.269, 8.05, 17.17], [3.879, 4.286, 16.987], [5.325, 5.558, 22.84], [0.418, 6.157, 17.447], [7.076, 9.694, 23.134], [2.745, 9.186, 16.299], [1.828, 7.029, 24.227], [5.162, 2.873, 20.565], [0.937, 1.657, 17.679], [7.198, 0.005, 19.284], [8.825, 0.307, 22.844], [5.532, 9.413, 18.809], [5.327, 1.779, 24.227], [0.829, 7.59, 15.247], [8.826, 1.78, 24.229], [5.326, 7.029, 24.23], [7.075, 5.883, 24.654], [1.842, 4.435, 19.088], [0.015, 0.089, 18.782], [8.775, 1.283, 18.865], [0.077, 0.632, 24.654], [1.827, 1.781, 24.227], [0.05, 9.69, 16.942], [0.04, 9.422, 20.997], [1.927, 8.264, 20.611], [7.075, 4.445, 23.129], [0.306, 1.686, 20.286], [0.077, 4.445, 23.128], [8.702, 6.581, 19.072], [5.412, 4.189, 19.08], [10.479, 4.139, 20.968], [8.924, 8.003, 20.546], [1.829, 5.559, 22.837], [10.394, 5.35, 19.184], [3.572, 8.323, 24.599], [8.825, 3.033, 22.645], [3.701, 5.417, 18.841], [3.133, 7.723, 13.628], [8.149, 4.195, 15.377], [7.248, 10.47, 16.789], [8.729, 4.093, 18.971], [4.579, 8.336, 17.015], [3.689, 3.63, 15.929], [8.816, 9.288, 19.021], [0.34, 3.206, 16.212], [3.24, 6.032, 11.609], [8.607, 0.12, 14.922], [3.023, 6.872, 17.576], [2.74, 3.996, 15.093], [1.453, 9.591, 14.637], [1.491, 1.42, 15.523], [1.426, 5.497, 13.375], [7.383, 3.374, 15.622], [0.912, 2.101, 16.482], [0.872, 5.311, 15.426], [6.968, 6.955, 20.859], [7.957, 0.04, 15.866], [8.906, 5.043, 15.106], [2.946, 1.942, 13.892]]}, "structure_after_r2SCAN": {"cell_angstrom": [10.5, 10.5, 30.0], "elements": "Si O O O O O O O O O Si Si O Si O O O O O Si O O Si Si Si O O Si O O O O O Si Si Si Si O O O Si O Si O O Si O Si O O O O O O O Si Si O O Si O Si Si O O Si O O O O O Si Hf Hf O Hf Hf O O O Hf O Hf O O O O O O O O O O O Hf Hf O O O O O O O O O O O Hf O O O Hf O Hf Hf O Hf O O Hf O Hf Hf O O Hf O O Hf O O Hf Hf O Hf O O O Hf O Hf O O Hf O C O O Dy C O O O O O O Dy O O O C Dy O C O Dy", "tags": "0100100000001111101000011001101000111101010101101010101100100110000111101112121222122222222111221122211212211212121112121222111221112121111212211111111111111111111111", "positions_angstrom": [[1.001, 0.464, 6.339], [0.322, 8.766, 9.957], [0.733, 9.462, 5.713], [10.414, 1.648, 5.998], [5.334, 8.119, 14.938], [9.079, 9.995, 8.677], [3.467, 5.588, 7.552], [7.79, 6.24, 5.351], [2.524, 7.428, 5.726], [0.857, 7.606, 7.664], [3.625, 1.691, 6.803], [9.263, 5.832, 5.934], [9.181, 1.681, 12.459], [4.426, 8.528, 13.695], [6.718, 2.875, 12.322], [9.078, 4.287, 11.823], [9.056, 7.027, 11.415], [1.061, 4.887, 7.901], [9.757, 9.524, 12.199], [0.24, 6.236, 8.294], [2.949, 3.075, 7.29], [9.174, 3.035, 8.031], [0.988, 7.881, 6.062], [9.146, 5.532, 10.714], [3.696, 4.57, 10.991], [4.939, 6.402, 5.403], [7.831, 2.153, 5.973], [10.332, 0.569, 12.032], [0.018, 5.92, 9.877], [4.55, 7.909, 7.484], [5.076, 1.718, 10.384], [6.599, 3.22, 8.031], [0.977, 0.293, 7.945], [2.572, 4.368, 8.164], [8.288, 2.829, 11.772], [0.086, 10.225, 9.218], [2.182, 6.529, 12.649], [7.203, 9.132, 10.54], [10.41, 6.859, 5.342], [5.309, 8.345, 12.311], [3.802, 6.824, 6.518], [7.984, 2.369, 10.24], [9.294, 2.764, 6.407], [8.071, 4.902, 9.642], [5.089, 1.95, 6.135], [5.66, 8.58, 10.784], [2.801, 4.091, 9.734], [7.906, 3.385, 9.008], [1.132, 0.686, 12.933], [3.947, 0.714, 8.036], [3.904, 3.256, 12.106], [9.305, 6.053, 7.558], [0.148, 0.805, 10.43], [6.349, 5.993, 7.513], [3.672, 9.985, 13.752], [5.402, 2.955, 11.356], [7.565, 9.588, 9.007], [6.233, 4.165, 5.576], [1.094, 7.66, 12.148], [6.339, 5.727, 5.907], [6.504, 0.295, 8.781], [4.986, 0.502, 9.29], [10.263, 8.185, 11.397], [2.498, 0.951, 5.892], [7.126, 8.416, 7.988], [6.422, 2.822, 6.444], [9.533, 4.225, 5.682], [4.563, 2.473, 15.19], [5.597, 7.261, 9.814], [5.29, 4.398, 10.583], [4.61, 9.676, 10.143], [5.906, 7.376, 8.218], [1.865, 2.256, 20.321], [8.835, 2.028, 20.206], [6.766, 0.948, 20.191], [8.812, 6.282, 24.054], [5.23, 7.396, 20.304], [1.809, 7.536, 22.47], [3.61, 8.662, 20.865], [1.812, -0.439, 22.664], [3.561, 8.948, 22.954], [5.311, 7.536, 22.472], [7.036, 4.786, 19.327], [0.064, 5.132, 24.478], [3.561, 2.325, 24.425], [8.812, 4.809, 22.668], [0.061, 7.572, 24.426], [5.31, 2.285, 22.468], [7.057, 2.324, 24.424], [7.061, 7.574, 24.429], [3.563, -0.115, 24.478], [1.422, 8.592, 18.736], [3.487, 1.182, 19.897], [0.353, 6.215, 20.145], [3.562, 3.697, 22.953], [0.061, 8.947, 22.956], [3.573, 3.572, 20.838], [5.48, 6.037, 18.564], [0.062, 2.324, 24.423], [7.06, -0.115, 24.483], [1.812, 2.287, 22.468], [7.137, 8.735, 20.792], [7.145, 3.434, 20.844], [3.562, 5.134, 24.481], [3.464, 6.236, 20.188], [8.81, 7.536, 22.472], [5.313, -0.44, 22.664], [1.279, 7.394, 17.018], [4.073, 4.043, 16.716], [5.31, 4.811, 22.665], [0.394, 5.483, 17.191], [7.061, 8.947, 22.958], [2.785, 8.552, 16.22], [1.813, 6.281, 24.052], [5.128, 2.158, 20.388], [0.67, 1.253, 17.412], [7.166, -0.696, 19.114], [8.81, -0.44, 22.669], [5.492, 8.712, 18.689], [5.312, 1.032, 24.052], [0.863, 7.042, 15.076], [8.811, 1.032, 24.053], [5.311, 6.282, 24.054], [7.06, 5.135, 24.478], [1.843, 3.731, 18.863], [-0.06, -0.464, 18.429], [8.688, 0.63, 18.665], [0.062, -0.116, 24.479], [1.812, 1.034, 24.052], [0.14, 9.199, 16.568], [0.021, 8.653, 20.888], [1.885, 7.624, 20.427], [7.06, 3.698, 22.953], [0.296, 0.983, 20.012], [0.062, 3.697, 22.953], [8.698, 5.897, 18.9], [5.373, 3.496, 18.927], [10.466, 3.43, 20.755], [8.932, 7.336, 20.353], [1.814, 4.812, 22.662], [10.396, 4.658, 18.96], [3.557, 7.575, 24.424], [8.81, 2.286, 22.47], [3.68, 4.758, 18.757], [3.136, 7.476, 13.58], [8.295, 3.269, 15.503], [6.893, 9.926, 16.69], [8.723, 3.408, 18.766], [4.598, 7.658, 16.931], [3.8, 3.39, 15.68], [8.839, 8.634, 18.795], [0.293, 2.574, 15.665], [3.236, 6.013, 11.473], [7.861, -0.481, 14.579], [2.946, 6.323, 17.594], [2.669, 3.612, 15.022], [1.466, 9.192, 14.672], [1.809, 0.912, 15.52], [1.458, 5.215, 13.124], [7.797, 2.32, 15.937], [0.904, 1.59, 16.202], [0.722, 4.796, 15.119], [6.959, 6.228, 20.693], [7.378, -0.538, 15.62], [8.742, 4.259, 15.035], [3.0, 1.602, 13.757]]}, "notes_on_the_results": {"known_limit": "Where our DFT code holds a lanthanide's 4f shell in the core, it uses pslibrary's PAW files with an added f projector. That projector was set by agreement with VASP, so a repeat in VASP isn't wholly independent. "}, "run_times": ["melt and quench of 2 cells with the learned potential PET-MAD, 64 runs (166 atoms): 3,417 to 6,874 s each on 4 vCPUs (AMD EPYC, Intel Xeon).", "r²SCAN relaxation in our DFT code, 124 runs (166 atoms): 164 to 922 s each on 16 vCPUs (AMD EPYC, Intel Xeon).", "HSE06 single point in our DFT code, 4 runs (166 atoms): 474 to 797 s each on 16 vCPUs (AMD EPYC, Intel Xeon)."]}